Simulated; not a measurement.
{"formula": "Ba6Co6O16F", "space_group": "Cm", "property": "electric field gradients and quadrupole couplings", "method": {"name": "r²SCAN+U (U = 2.3 eV on Co)", "program": "dft", "known_error": "In our tests on 74 crystals, none a known magnet or with a U, 83 quadrupole couplings lay typically 10% from the measured ones, but small ones can be far off, and in four salts with nearly degenerate d orbitals Fe's Mössbauer splittings were mostly 1.6 to 3 times too large."}, "notes": ["The gradients are for atoms at rest. Vzz is the tensor's principal value of largest size. A coupling is the size of eQVzz/h, for the isotope's tabulated quadrupole moment Q (Stone, IAEA, INDC(NDS)-0833, 2021). A site's number counts its element's sites in the structure's order.", "The gradients are those of the magnetic state, whose order, uneven filling of the orbitals or slight distortion can give a site a gradient or an asymmetry that the structure's symmetry forbids. Where it makes a site's atoms differ, the largest is given. An NQR line leaves out the hyperfine field of that order, which would split it.", "The remaining notes are on the crystal's structure and ground state.", "In our tests on oxides, the gap in r²SCAN with a U missed measured ones by 0.5 eV on average, and was about as often too wide as too narrow.", "r²SCAN+U can choose the wrong magnetic order, or give one to a crystal that really has none.", "With a U, an order of the d orbitals can distort a crystal far more than it really does."], "caution": "Some of these results are doubtful; see the notes after them.", "values": {"sites": {"Ba1": {"Vzz_1e21_V_per_m2": 3.77, "asymmetry": 0.6, "isotope": "137Ba", "quadrupole_coupling_size_MHz": 21.5, "highest_NQR_line_MHz": 11.4}, "Ba2": {"Vzz_1e21_V_per_m2": 11.1, "asymmetry": 0.02, "isotope": "137Ba", "quadrupole_coupling_size_MHz": 63.3, "highest_NQR_line_MHz": 31.7}, "Ba3": {"Vzz_1e21_V_per_m2": 5.46, "asymmetry": 0.89, "isotope": "137Ba", "quadrupole_coupling_size_MHz": 31.2, "highest_NQR_line_MHz": 17.5}, "Ba4": {"Vzz_1e21_V_per_m2": -13.8, "asymmetry": 0.41, "isotope": "137Ba", "quadrupole_coupling_size_MHz": 78.8, "highest_NQR_line_MHz": 40.5}, "Ba5": {"Vzz_1e21_V_per_m2": 11.5, "asymmetry": 0.36, "isotope": "137Ba", "quadrupole_coupling_size_MHz": 65.7, "highest_NQR_line_MHz": 33.5}, "Ba6": {"Vzz_1e21_V_per_m2": 6.86, "asymmetry": 0.6, "isotope": "137Ba", "quadrupole_coupling_size_MHz": 39.1, "highest_NQR_line_MHz": 20.7}, "Co1": {"Vzz_1e21_V_per_m2": -14.6, "asymmetry": 0.05, "Vzz_axis": "along b", "isotope": "59Co", "quadrupole_coupling_size_MHz": 149, "highest_NQR_line_MHz": 31.9}, "Co2": {"Vzz_1e21_V_per_m2": -13.6, "asymmetry": 0.03, "Vzz_axis": "towards a neighbouring O", "isotope": "59Co", "quadrupole_coupling_size_MHz": 138, "highest_NQR_line_MHz": 29.5}, "Co3": {"Vzz_1e21_V_per_m2": -10.2, "asymmetry": 0.93, "Vzz_axis": "at 73° to its shortest bond (to O)", "isotope": "59Co", "quadrupole_coupling_size_MHz": 104, "highest_NQR_line_MHz": 20.1}, "Co4": {"Vzz_1e21_V_per_m2": 13.5, "asymmetry": 0.36, "Vzz_axis": "at 55° to its shortest bond (to O)", "isotope": "59Co", "quadrupole_coupling_size_MHz": 137, "highest_NQR_line_MHz": 29.0}, "Co5": {"Vzz_1e21_V_per_m2": -8.07, "asymmetry": 0.92, "Vzz_axis": "at 69° to its shortest bond (to O)", "isotope": "59Co", "quadrupole_coupling_size_MHz": 82.0, "highest_NQR_line_MHz": 16.0}, "Co6": {"Vzz_1e21_V_per_m2": -11.1, "asymmetry": 0.61, "Vzz_axis": "at 65° to its shortest bond (to O)", "isotope": "59Co", "quadrupole_coupling_size_MHz": 112, "highest_NQR_line_MHz": 23.1}, "O1": {"Vzz_1e21_V_per_m2": 10.2, "asymmetry": 0.82, "isotope": "17O", "quadrupole_coupling_size_MHz": 6.34, "highest_NQR_line_MHz": 1.73}, "O2": {"Vzz_1e21_V_per_m2": -13.0, "asymmetry": 0.3, "isotope": "17O", "quadrupole_coupling_size_MHz": 8.08, "highest_NQR_line_MHz": 2.38}, "O3": {"Vzz_1e21_V_per_m2": -10.8, "asymmetry": 0.35, "isotope": "17O", "quadrupole_coupling_size_MHz": 6.68, "highest_NQR_line_MHz": 1.96}, "O4": {"Vzz_1e21_V_per_m2": 7.15, "asymmetry": 0.05, "isotope": "17O", "quadrupole_coupling_size_MHz": 4.43, "highest_NQR_line_MHz": 1.33}, "O5": {"Vzz_1e21_V_per_m2": 5.43, "asymmetry": 0.09, "isotope": "17O", "quadrupole_coupling_size_MHz": 3.36, "highest_NQR_line_MHz": 1.01}, "O6": {"Vzz_1e21_V_per_m2": 4.61, "asymmetry": 0.14, "isotope": "17O", "quadrupole_coupling_size_MHz": 2.85, "highest_NQR_line_MHz": 0.853}, "O7": {"Vzz_1e21_V_per_m2": 10.8, "asymmetry": 0.04, "isotope": "17O", "quadrupole_coupling_size_MHz": 6.7, "highest_NQR_line_MHz": 2.01}, "O8": {"Vzz_1e21_V_per_m2": 9.89, "asymmetry": 0.34, "isotope": "17O", "quadrupole_coupling_size_MHz": 6.12, "highest_NQR_line_MHz": 1.8}, "O9": {"Vzz_1e21_V_per_m2": -8.79, "asymmetry": 0.28, "isotope": "17O", "quadrupole_coupling_size_MHz": 5.44, "highest_NQR_line_MHz": 1.61}, "O10": {"Vzz_1e21_V_per_m2": -9.26, "asymmetry": 0.36, "isotope": "17O", "quadrupole_coupling_size_MHz": 5.73, "highest_NQR_line_MHz": 1.68}, "O11": {"Vzz_1e21_V_per_m2": -9.89, "asymmetry": 0.22, "isotope": "17O", "quadrupole_coupling_size_MHz": 6.12, "highest_NQR_line_MHz": 1.82}, "F": {"Vzz_1e21_V_per_m2": -0.74, "asymmetry": 0.03}}}, "structure": {"cell": {"a": 9.903, "b": 5.689, "c": 14.287, "beta": 90.98}, "sites": [["Ba", "2a", 0, 0, 0], ["Ba", "2a", 0.001, 0, 0.678], ["Ba", "2a", 0.0016, 0, 0.3742], ["Ba", "2a", 0.3205, 0, 0.1887], ["Ba", "2a", 0.6649, 0, 0.5333], ["Ba", "2a", 0.6692, 0, 0.8343], ["Co", "2a", 0.3285, 0, 0.6005], ["Co", "2a", 0.331, 0, 0.944], ["Co", "2a", 0.3338, 0, 0.4284], ["Co", "2a", 0.335, 0, 0.7714], ["Co", "2a", 0.668, 0, 0.0675], ["Co", "2a", 0.6725, 0, 0.2997], ["O", "2a", 0.1708, 0, 0.532], ["O", "2a", 0.1889, 0, 0.8544], ["O", "2a", 0.4818, 0, 0.6869], ["O", "2a", 0.4926, 0, 0.0315], ["O", "2a", 0.5044, 0, 0.3401], ["O", "2a", 0.7413, 0, 0.1823], ["O", "4b", 0.252, 0.2378, 0.013], ["O", "4b", 0.2534, 0.2347, 0.3522], ["O", "4b", 0.2621, 0.2209, 0.6889], ["O", "4b", 0.4024, 0.2194, 0.5189], ["O", "4b", 0.4075, 0.2138, 0.8581], ["F", "2a", 0.0553, 0, 0.1845]], "relaxed_in": "r²SCAN+U (U = 2.3 eV on Co)", "starting_structure": "a calculated one from the Materials Project"}, "ground_state": {"method": "r²SCAN+U", "program": "dft", "energy_above_hull_meV_per_atom": 13, "magnetic_order": "antiferromagnetic", "kind_of_order_is_decided_in_this_method": false}, "notes_on_the_results": {"notes": ["By Löwdin's projections, Co1's d orbitals hold 7.12 electrons, and dxy + dx²−y² − (dxz + dyz)/2 − dz² is −0.52, with z along the axis of Vzz; Co2's d orbitals hold 7.11 electrons, and dxy + dx²−y² − (dxz + dyz)/2 − dz² is −0.54, with z along the axis of Vzz; Co4's d orbitals hold 7.11 electrons, and dxy + dx²−y² − (dxz + dyz)/2 − dz² is +0.43, with z along the axis of Vzz. These counts move charge from anions to cations, so they compare only between sites with like neighbours, and to about 0.03 electron. A positive imbalance makes Vzz more positive, but uneven p orbitals, which aren't counted, often outweigh it.", "Where the asymmetry is near 1, Vzz's sign and axis say little.", "The remaining notes are on the crystal's structure and ground state.", "The crystal's relaxation began in space group Amm2 with 29 atoms in the primitive cell, and didn't keep that symmetry.", "Started from a learned potential's guess instead, DFT relaxes the crystal into another form, with space group Cm and 13.76 Å³ per atom, which is 7 meV per atom lower, and which the energy above the hull doesn't count.", "The electrons with a U may settle in several states, and this is the lowest that a search found in this cell."]}, "run_times": {"this_property": ["r²SCAN+U single point with electric field gradients (58 atoms, 48 k-points, spin-polarised): 7.4 min on 16 vCPUs (AMD EPYC).", "r²SCAN+U single point (58 atoms, 48 k-points, spin-polarised): 14 min on 16 vCPUs (Intel Xeon).", "Together these used 5.8 vCPU-hours."]}}